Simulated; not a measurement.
{"formula": "Ba2LaInO5", "space_group": "Cmc2_1", "property": "Seebeck coefficient against doping and temperature", "of": {"carriers": "holes"}, "method": {"name": "Boltzmann equation at a constant relaxation time, on r²SCAN's bands with spin–orbit coupling", "program": "The DFT code and BoltzTraP2 26.3.1", "known_error": "In our only tests with gaps over 1 eV in r²SCAN, on three oxides and TiCoSb, whose gaps reach 2.2 eV, it fell short of all 14 measured coefficients, typically by a third. Our checks add no k-points between the lines that a note describes, so a value can occasionally be off by several times what they show, above all where many bands cross near an edge, as in a supercell."}, "notes": ["Each mass is that of one parabolic band with as many holes and the same conductivity or Seebeck coefficient.", "The values without an axis are for grains of all orientations side by side.", "While one sign of carrier conducts, the coefficient depends on how the relaxation time changes with energy, and not on its length. The second set of values has scattering in proportion to the density of states, which in doped crystals missed measurements by more, nearly always falling short, and sometimes had the wrong sign.", "Doping only moves the Fermi level in the static crystal's bands, which is crude at 10²¹ per cm³. Phonon drag and polarons are left out, and whether the crystal can be so doped or so heated isn't calculated.", "The remaining notes are on the crystal's structure and ground state.", "The gap in r²SCAN is typically 20 to 30% too narrow, by our tests."], "caution": "Some of these results are doubtful; see the notes after them.", "structure": {"cell": {"a": 3.704, "b": 14.863, "c": 11.48}, "sites": [["Ba", "4a", 0, 0.1029, 0], ["Ba", "4a", 0, 0.1366, 0.3992], ["La", "4a", 0, 0.2174, 0.6815], ["In", "4a", 0, 0.4775, 0.2341], ["O", "4a", 0, 0.0491, 0.6519], ["O", "4a", 0, 0.2786, 0.043], ["O", "4a", 0, 0.3267, 0.3053], ["O", "4a", 0, 0.3774, 0.6946], ["O", "4a", 0, 0.4903, 0.91]], "relaxed_in": "r²SCAN", "starting_structure": "a calculated one from the Alexandria database"}, "values": {"net_doping_per_cm3": [1e+18, 1e+19, 1e+20, 1e+21], "seebeck_coefficient_microvolt_per_K": {"300 K": [688, 490, 292, 106], "600 K": [758, 559, 361, 168], "900 K": [805, 607, 408, 214]}, "seebeck_coefficient_with_scattering_by_density_of_states_microvolt_per_K": {"300 K": [659, 461, 263, 76], "600 K": [722, 524, 325, 128], "900 K": [764, 565, 367, 169]}, "seebeck_coefficient_by_axis_microvolt_per_K": {"a": {"300 K": [686, 488, 290, 100], "600 K": [748, 550, 352, 156], "900 K": [790, 592, 393, 197]}, "b": {"300 K": [691, 493, 299, 149], "600 K": [819, 621, 424, 239], "900 K": [872, 673, 475, 281]}, "c": {"300 K": [null, null, null, null], "600 K": [null, null, null, null], "900 K": [null, null, null, null]}}, "conductivity_over_relaxation_time_1e18_per_ohm_m_s": {"300 K": [0.0065, 0.065, 0.63, 5.3], "600 K": [0.0044, 0.044, 0.44, 3.8], "900 K": [0.0031, 0.031, 0.31, 2.8]}, "conductivity_over_relaxation_time_by_axis_1e18_per_ohm_m_s": {"a": {"300 K": [0.015, 0.15, 1.5, 12], "600 K": [0.01, 0.1, 0.99, 8.4], "900 K": [0.0066, 0.066, 0.65, 5.8]}, "b": {"300 K": [0.0018, 0.018, 0.18, 1.5], "600 K": [0.0017, 0.017, 0.17, 1.6], "900 K": [0.0016, 0.016, 0.16, 1.6]}, "c": {"300 K": [null, null, null, null], "600 K": [null, null, null, null], "900 K": [null, null, null, null]}}, "fermi_level_below_the_valence_band_top_eV": {"300 K": [-0.15, -0.09, -0.03, 0.05], "600 K": [-0.36, -0.24, -0.12, 0.01], "900 K": [-0.59, -0.41, -0.24, -0.05]}, "conductivity_mass_in_electron_masses": {"300 K": [4.4, 4.4, 4.4, 5.3], "600 K": [6.3, 6.3, 6.4, 7.4], "900 K": [9.1, 9.1, 9.2, 10]}, "seebeck_mass_in_electron_masses": {"300 K": [4.5, 4.5, 4.5, 3.9], "600 K": [3.9, 3.9, 3.8, 3.6], "900 K": [3.7, 3.7, 3.7, 3.6]}, "highest_power_factor_over_relaxation_time_1e10_W_per_m_K2_s": {"300 K": 7.5, "600 K": 11, "900 K": 13}, "doping_at_that_power_factor_per_cm3": {"300 K": 4e+20, "600 K": 8e+20, "900 K": 1e+21}, "seebeck_coefficient_at_that_power_factor_microvolt_per_K": {"300 K": 177, "600 K": 183, "900 K": 214}, "gap_of_these_bands_eV": 2.89}, "ground_state": {"method": "r²SCAN", "program": "dft", "energy_above_hull_meV_per_atom": 53, "magnetic_order": "none"}, "notes_on_the_results": {"notes": ["The bands have a gap of 2.89 eV, against a gap of 2.93 eV without spin–orbit coupling. r²SCAN puts empty f bands too low and filled ones too high, so these results would be unreliable if the narrow f bands of La lay near a band edge, which this calculation doesn't tell.", "Within 0.3 eV of their top, the valence bands have maxima at a point near k = (0.5, 0, 0.25) (2 valleys, in one spin–orbit branch), at a point near k = (0.48, 0, 0.5) (2 valleys, in one spin–orbit branch, 0.01 eV lower), at the zone-boundary point k = (0.5, 0.5, 0) (2 valleys, in one spin–orbit branch, 0.02 eV lower), at the zone-boundary point k = (0.5, 0.5, 0.5) (2 valleys, 0.04 eV lower) and further off at other points. Here k is in the reciprocal axes of the conventional cell. Valleys with a barrier of under 15 meV between them count as one. Where the coupling parts the spins, a valley that is named for a point may lie beside it. Where two bands cross, the interpolation can make the crossing look like a valley.", "The sums count the calculated bands' states within 1.2 eV of the band edges, with BoltzTraP2's limit on the Fermi function's argument (fd._FD_XMAX) set to 60. For the second set, our script finds the mean squared velocity at each energy in bins of 0.005 meV, on up to eight randomly shifted k-meshes.", "BoltzTraP2 interpolated the bands from 262 k-points that symmetry leaves distinct, and misses further points near the edges by about 2 meV. The crystal's lattice planes lie up to 11.5 Å apart, so each k-point near a band edge was put on a line of 12 across the zone, at right angles to those planes. As a check, the sums were repeated with lines of half as many, and with a Fourier series that is smoother from one line to the next, each time with other random shifts. That changes the given tables of Seebeck coefficients and conductivities by 5% or less, with a coefficient's size taken as at least 86 μV/K and at most 500. Any that it changes by over 5%, or doesn't give, is null, as is an axis's coefficient wherever its conductivity is. So is any mass or power factor that rests on one, or itself changes by over 10%, or whose best doping isn't settled.", "The highest power factor is sought among the dopings of 10¹⁷ to 10²¹ per cm³ that give the coefficient the carriers' own sign, and leave the Fermi level within 0.5 eV of the gap. At 900 K it is still rising at one of those limits."]}, "run_times": {"this_property": ["r²SCAN+SOC single point with band energies, 3 runs (18 atoms, 48 k-points): from 23 s (bands at 34 k-points) to 75 s (bands at 85 k-points) on 16 vCPUs, summing to 2.2 min.", "r²SCAN+SOC single point with band energies (18 atoms, 48 k-points, bands at 166 k-points): 6.1 min on 16 vCPUs (Intel Xeon).", "BoltzTraP2, band interpolation and Boltzmann transport, 3 runs (18 atoms, 40 bands): from 36 s to 89 s (both of those: 262 irreducible k-points) on 4 vCPUs (AMD EPYC), summing to 2.7 min.", "BoltzTraP2, band interpolation and search for valleys (18 atoms, 40 bands, 102 irreducible k-points): 3 s on 4 vCPUs (AMD EPYC).", "Together these used 2.4 vCPU-hours."]}}